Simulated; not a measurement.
{"material": "amorphous SiO₂/largely crystalline HfO₂ with an oxide layer of 75% V and 25% Zr", "family": "dipole layers between amorphous silica and largely crystalline hafnia", "design": {"dopant": "Zr", "codopant": "V", "share": 75}, "added_cations_1e14_per_cm2": {"V": 5.44, "Zr": 1.81}, "method": "Learned potentials made this structure. NEP89 quenched the two films, and PET-MAD relaxed them, and then, with every mass set to 25 u, melted the middle of the stack at 5000 K, held it at 3200 K for 4.5 ps, cooled it to 1400 K in 9 ps and then to 100 K, and relaxed it. r²SCAN at 500 eV (PAW, Γ point, dipole correction) then relaxed it for up to 12 steps, towards 0.12 eV/Å. Atoms tagged 0 stayed where the potentials put them, and those tagged 2 moved as one body. The undoped stacks' and crystalline oxides' values were calculated beforehand in the DFT code, with the same PAW files. A threshold shift is the vacuum step of a blank, which is the same stack with a layer of HfO₂, less this stack's.", "check_against_measurements": "This method missed its check: for six elements, differences between mean shifts were 0.32 V off, where 0.25 was allowed and predicting no change gives 0.44. That supports a large change's direction, and not its size. The other quantities are unchecked. No measured shift was compared for V. No measured shift was compared for Zr.", "limits": "There is no silicon channel, gate metal or fixed charge, and the layer was put at the interface by hand. The potentials have no explicit long-range electrostatics. PET-MAD's energies favour large dipoles more than r²SCAN's do, so it probably exaggerates differences between layers. The slab's free faces can set its gap. The melt's height is fixed by an assumed volume for each oxide, which the added thickness mostly repeats.", "note": "This is one small glass. Its step scatters from glass to glass by 0.6 to 1.2 V, depending on the layer, so only the mean of many is a prediction. A state's shares are as the DFT code divides it among the atoms, and another division would give other shares.", "zero_of_the_shifts": "The blank only adds HfO₂ to HfO₂, which should shift nothing, yet its vacuum step lies 0.26 ± 0.05 V from that of the stack with no layer, for an unknown cause. So the zero of these shifts is unsure by about that much, and those from the blank were mostly more negative than the measured ones. This layer's mean shift is negative from the blank and positive from the stack with no layer, so the calculation doesn't show which way it moves a threshold.", "threshold_shift_of_all_cells_V": {"mean": -0.141, "standard_error": 0.065, "cells": 125, "mean_from_the_stack_with_no_layer": 0.126}, "r2SCAN": {"vacuum_step_hafnia_less_silica_eV": -0.944, "slab_gap_eV": 1.912, "highest_filled_state_shares": {"Si": 0.0, "O": 0.94, "Hf": 0.05, "V": 0.0, "Zr": 0.0}, "lowest_empty_state_shares": {"Si": 0.02, "O": 0.27, "Hf": 0.0, "V": 0.71, "Zr": 0.0}, "threshold_shift_V": -0.596, "largest_force_left_eV_per_angstrom": 0.101, "dopants": {"V": {"effective_coordination_number": 3.92, "oxygen_bond_angstrom": 1.712, "share_of_its_oxygens_on_Si": 0.21, "share_of_its_oxygens_on_Hf": 0.58}, "Zr": {"effective_coordination_number": 4.7, "oxygen_bond_angstrom": 2.029, "share_of_its_oxygens_on_Si": 0.4, "share_of_its_oxygens_on_Hf": 0.1}}, "Si_O_Si_bridges": 43, "oxygens_on_one_Si": 10, "O_O_bonds": 0}, "structure_from_the_learned_potentials": {"cell_angstrom": [10.5, 10.5, 30.0], "elements": "Si O Si O O O O Si Si Si O Si Si O O O O O Si O O O Si Si O O Si O O Si Si O Si O O O O O Si O O Si O O O O O Si Si O O O O Si Si O O O O O O Si Si O O O O Si O Si O O O Hf Hf O Hf Hf O Hf Hf O O O O O O O O O Hf Hf Hf O O O O O O O Hf Hf Hf Hf O O O O Hf O O O Hf O O Hf O O O O O Hf O O O O O Hf O O O O Hf O Hf Hf Hf Hf O O O O O Hf O V Zr O Zr O O O O O O O O O O O O O O V V O V V O V O", "tags": "111110010000110110011101010101100001001110000101001011000001110010111011222111211211211111222111121211121212111112122212112122121112111112111221111111111111111111111111111", "positions_angstrom": [[6.439, 6.823, 9.725], [7.978, 7.24, 13.335], [1.706, 4.358, 10.572], [3.372, 1.247, 12.069], [7.192, 0.294, 9.743], [4.228, 0.771, 5.999], [3.615, 0.023, 8.354], [10.098, 6.092, 10.034], [8.544, 1.323, 6.115], [1.654, 8.799, 6.619], [7.317, 7.693, 6.096], [6.32, 3.353, 6.151], [6.938, 6.541, 14.404], [7.231, 3.142, 10.052], [10.498, 6.438, 8.54], [6.872, 5.693, 10.816], [9.184, 4.771, 9.841], [3.289, 8.769, 6.45], [4.272, 9.977, 6.969], [6.76, 8.281, 10.364], [0.651, 0.279, 12.231], [6.946, 4.952, 14.288], [1.027, 1.058, 5.83], [5.863, 2.94, 9.197], [3.034, 5.487, 8.016], [4.949, 1.921, 10.054], [7.544, 6.204, 6.739], [10.232, 5.842, 13.344], [8.376, 9.32, 7.979], [4.939, 1.381, 11.605], [7.884, 4.434, 10.736], [3.107, 3.1, 7.125], [0.102, 6.146, 6.96], [7.594, 2.522, 5.566], [7.888, 10.376, 5.699], [1.001, 3.39, 11.687], [9.104, 5.886, 6.432], [1.35, 9.315, 8.161], [2.182, 0.229, 11.601], [9.768, 0.219, 9.944], [0.976, 5.777, 10.791], [2.081, 4.222, 7.66], [1.308, 1.248, 7.436], [0.946, 4.78, 6.653], [2.177, 1.953, 5.052], [0.896, 9.868, 15.201], [8.712, 1.345, 7.759], [6.951, 9.767, 10.989], [7.343, 9.203, 6.699], [6.665, 4.953, 6.158], [5.734, 2.421, 12.539], [1.139, 9.95, 5.572], [5.652, 10.393, 11.713], [4.022, 5.417, 9.322], [8.544, 0.18, 8.883], [5.803, 9.532, 7.091], [6.145, 2.661, 7.63], [0.892, 7.412, 6.311], [7.179, 6.339, 8.318], [8.525, 4.2, 12.226], [1.444, 3.728, 9.089], [9.651, 0.309, 11.577], [2.012, 0.276, 8.547], [4.918, 3.121, 5.314], [3.266, 4.789, 10.639], [10.025, 1.533, 5.47], [1.885, 0.664, 10.074], [9.47, 7.188, 12.686], [5.184, 4.375, 9.039], [3.613, 2.255, 5.825], [4.811, 6.813, 9.544], [0.005, 8.335, 13.074], [1.959, 9.596, 23.099], [8.965, 7.924, 24.229], [0.226, 5.488, 22.621], [0.165, 6.124, 20.698], [8.923, 2.583, 21.909], [9.004, 7.375, 16.763], [8.975, 4.498, 23.126], [1.254, 2.988, 16.241], [5.546, 7.554, 20.386], [7.216, 6.679, 24.357], [7.137, 6.197, 20.724], [3.663, 8.632, 20.713], [5.463, 1.532, 23.803], [5.38, 9.342, 19.041], [0.37, 1.038, 21.838], [9.079, 9.372, 16.582], [7.525, 1.195, 18.147], [4.834, 3.802, 19.096], [3.706, 0.196, 23.636], [7.207, 0.196, 23.648], [5.463, 7.932, 24.223], [7.121, 8.779, 20.732], [3.745, 3.627, 21.578], [8.977, 10.024, 19.831], [10.001, 1.563, 15.98], [3.718, 9.118, 24.939], [2.7, 8.171, 18.483], [8.966, 1.528, 23.819], [3.604, 2.09, 19.03], [0.277, 0.427, 19.871], [3.699, 5.296, 18.382], [3.726, 5.491, 22.619], [3.698, 6.111, 20.572], [1.965, 1.532, 23.801], [7.315, 1.049, 21.734], [1.954, 7.025, 22.422], [6.826, 4.674, 19.307], [3.646, 1.217, 21.912], [5.366, 1.516, 20.069], [0.525, 8.775, 20.414], [2.037, 2.614, 22.087], [5.476, 4.505, 23.116], [7.123, 3.592, 21.326], [0.205, 0.194, 23.646], [5.456, 7.024, 22.417], [3.715, 6.677, 24.36], [5.541, 6.292, 18.775], [0.211, 9.114, 24.948], [10.372, 3.339, 17.649], [6.953, 0.202, 19.756], [7.205, 9.117, 24.948], [0.365, 7.341, 15.67], [1.975, 4.502, 23.118], [0.216, 6.673, 24.366], [9.545, 2.099, 19.999], [7.231, 5.488, 22.619], [8.822, 4.566, 19.49], [2.817, 3.367, 17.553], [8.347, 9.849, 11.891], [5.465, 9.597, 23.087], [8.34, 2.604, 17.062], [2.622, 6.824, 14.058], [0.185, 4.116, 19.508], [9.05, 8.025, 20.49], [5.382, 2.496, 21.98], [1.962, 7.928, 24.228], [3.889, 6.108, 16.53], [8.882, 7.3, 18.678], [0.222, 3.648, 21.601], [8.968, 7.021, 22.421], [8.959, 9.592, 23.102], [1.88, 7.223, 20.296], [4.988, 1.534, 15.215], [3.583, 9.444, 19.168], [1.852, 8.668, 13.837], [9.428, 5.362, 16.007], [6.053, 3.156, 14.346], [10.401, 3.226, 14.173], [4.271, 4.438, 14.468], [9.345, 7.107, 11.046], [0.695, 0.221, 17.876], [1.571, 4.782, 15.472], [7.156, 4.105, 17.474], [1.754, 5.554, 18.921], [2.34, 1.565, 15.408], [7.568, 2.398, 15.29], [3.49, 9.653, 15.008], [1.805, 2.563, 19.934], [2.637, 9.271, 12.108], [3.863, 0.591, 17.593], [9.211, 1.778, 12.127], [0.229, 5.768, 15.049], [9.977, 3.264, 12.606], [2.557, 0.22, 19.68], [3.716, 0.624, 15.798], [10.395, 10.454, 16.387], [5.348, 6.962, 14.218], [3.982, 6.043, 14.83], [7.32, 7.135, 15.865]]}, "structure_after_r2SCAN": {"cell_angstrom": [10.5, 10.5, 30.0], "elements": "Si O Si O O O O Si Si Si O Si Si O O O O O Si O O O Si Si O O Si O O Si Si O Si O O O O O Si O O Si O O O O O Si Si O O O O Si Si O O O O O O Si Si O O O O Si O Si O O O Hf Hf O Hf Hf O Hf Hf O O O O O O O O O Hf Hf Hf O O O O O O O Hf Hf Hf Hf O O O O Hf O O O Hf O O Hf O O O O O Hf O O O O O Hf O O O O Hf O Hf Hf Hf Hf O O O O O Hf O V Zr O Zr O O O O O O O O O O O O O O V V O V V O V O", "tags": "111110010000110110011101010101100001001110000101001011000001110010111011222111211211211111222111121211121212111112122212112122121112111112111221111111111111111111111111111", "positions_angstrom": [[6.418, 6.819, 9.71], [7.776, 7.164, 13.266], [1.667, 4.356, 10.576], [3.31, 1.164, 12.068], [7.18, 0.302, 9.726], [4.228, 0.771, 5.999], [3.615, 0.023, 8.354], [10.039, 6.068, 10.016], [8.544, 1.323, 6.115], [1.654, 8.799, 6.619], [7.317, 7.693, 6.096], [6.32, 3.353, 6.151], [6.687, 6.451, 14.293], [7.169, 3.113, 10.056], [10.498, 6.438, 8.54], [6.83, 5.675, 10.794], [9.13, 4.744, 9.791], [3.289, 8.769, 6.45], [4.272, 9.977, 6.969], [6.747, 8.279, 10.324], [0.594, 0.248, 12.25], [6.721, 4.862, 14.166], [1.027, 1.058, 5.83], [5.81, 2.915, 9.194], [3.034, 5.487, 8.016], [4.88, 1.89, 10.03], [7.544, 6.204, 6.739], [10.059, 5.813, 13.34], [8.376, 9.32, 7.979], [4.863, 1.326, 11.575], [7.833, 4.415, 10.698], [3.107, 3.1, 7.125], [0.102, 6.146, 6.96], [7.594, 2.522, 5.566], [7.888, 10.376, 5.699], [0.968, 3.376, 11.692], [9.104, 5.886, 6.432], [1.35, 9.315, 8.161], [2.114, 0.174, 11.581], [9.753, 0.16, 9.952], [0.898, 5.752, 10.806], [2.081, 4.222, 7.66], [1.308, 1.248, 7.436], [0.946, 4.78, 6.653], [2.177, 1.953, 5.052], [0.683, 9.707, 15.192], [8.712, 1.345, 7.759], [6.906, 9.761, 10.956], [7.343, 9.203, 6.699], [6.665, 4.953, 6.158], [5.637, 2.357, 12.523], [1.139, 9.95, 5.572], [5.578, 10.344, 11.651], [3.996, 5.418, 9.337], [8.544, 0.18, 8.883], [5.803, 9.532, 7.091], [6.145, 2.661, 7.63], [0.892, 7.412, 6.311], [7.179, 6.339, 8.318], [8.477, 4.175, 12.185], [1.434, 3.727, 9.087], [9.601, 0.266, 11.579], [2.012, 0.276, 8.547], [4.918, 3.121, 5.314], [3.218, 4.816, 10.652], [10.025, 1.533, 5.47], [1.837, 0.661, 10.068], [9.294, 7.141, 12.665], [5.132, 4.35, 9.05], [3.613, 2.255, 5.825], [4.793, 6.808, 9.538], [-0.2, 8.316, 13.05], [1.498, 9.378, 23.016], [8.504, 7.707, 24.146], [-0.235, 5.27, 22.538], [-0.285, 5.906, 20.616], [8.468, 2.358, 21.821], [8.666, 7.242, 16.703], [8.514, 4.28, 23.044], [0.862, 2.854, 16.153], [5.1, 7.33, 20.305], [6.755, 6.462, 24.274], [6.694, 5.977, 20.642], [3.218, 8.424, 20.661], [5.002, 1.314, 23.72], [4.931, 9.121, 18.947], [-0.101, 0.832, 21.763], [8.734, 9.234, 16.44], [7.093, 0.954, 18.062], [4.391, 3.609, 19.043], [3.245, -0.021, 23.553], [6.746, -0.022, 23.565], [5.002, 7.715, 24.14], [6.662, 8.565, 20.659], [3.282, 3.411, 21.5], [8.528, 9.816, 19.781], [9.656, 1.385, 15.867], [3.257, 8.901, 24.856], [2.277, 7.939, 18.417], [8.505, 1.31, 23.736], [3.164, 1.895, 18.97], [-0.17, 0.2, 19.809], [3.263, 5.094, 18.288], [3.265, 5.273, 22.536], [3.249, 5.899, 20.479], [1.504, 1.314, 23.718], [6.86, 0.831, 21.655], [1.493, 6.808, 22.34], [6.372, 4.452, 19.214], [3.188, 1.004, 21.834], [4.922, 1.301, 19.994], [0.083, 8.571, 20.339], [1.573, 2.397, 22.016], [5.015, 4.287, 23.033], [6.662, 3.376, 21.236], [-0.256, -0.024, 23.563], [4.995, 6.807, 22.334], [3.254, 6.46, 24.277], [5.113, 6.077, 18.698], [-0.25, 8.896, 24.865], [9.973, 3.158, 17.564], [6.505, -0.013, 19.677], [6.744, 8.9, 24.865], [0.089, 7.253, 15.747], [1.514, 4.284, 23.035], [-0.245, 6.456, 24.283], [9.096, 1.888, 19.905], [6.77, 5.271, 22.536], [8.373, 4.326, 19.382], [2.414, 3.18, 17.5], [8.274, 9.847, 11.894], [5.004, 9.38, 23.004], [7.977, 2.387, 17.056], [2.32, 6.735, 14.054], [-0.256, 3.913, 19.443], [8.596, 7.824, 20.427], [4.923, 2.286, 21.907], [1.501, 7.71, 24.145], [3.637, 5.933, 16.444], [8.465, 7.123, 18.606], [-0.238, 3.434, 21.528], [8.508, 6.804, 22.338], [8.498, 9.374, 23.019], [1.431, 7.012, 20.21], [4.657, 1.527, 15.212], [3.152, 9.223, 19.116], [1.682, 8.616, 13.766], [9.132, 5.274, 15.926], [5.818, 3.083, 14.346], [10.262, 3.169, 14.152], [3.987, 4.358, 14.321], [9.246, 7.062, 11.017], [0.263, 0.069, 17.822], [1.295, 4.704, 15.559], [6.698, 3.841, 17.378], [1.315, 5.346, 18.836], [2.003, 1.463, 15.313], [7.306, 2.246, 15.236], [3.275, 9.596, 14.879], [1.348, 2.344, 19.867], [2.502, 9.178, 12.023], [3.457, 0.438, 17.504], [9.176, 1.773, 12.034], [-0.001, 5.713, 15.065], [9.914, 3.243, 12.562], [2.13, 0.012, 19.589], [3.397, 0.561, 15.725], [10.07, 10.288, 16.284], [5.092, 6.852, 14.091], [3.726, 5.942, 14.747], [7.004, 7.018, 15.773]]}, "run_times": ["melt and quench of 2 cells with the learned potential PET-MAD, 64 runs (171 atoms): 2,370 to 6,006 s each on 4 vCPUs (AMD EPYC, Intel Xeon).", "r²SCAN relaxation, 128 runs (171 atoms): 114 to 1,258 s each on 16 vCPUs (AMD EPYC, Intel Xeon).", "HSE06 single point, 3 runs (171 atoms): 1,173 to 1,382 s each on 16 vCPUs (Intel Xeon)."]}